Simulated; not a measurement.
{"formula": "Nb6Mo5Zn", "space_group": "Immm", "property": "electric field gradients and quadrupole couplings", "method": {"name": "r²SCAN", "program": "dft", "known_error": "In our tests on 74 crystals, 83 quadrupole couplings of various elements lay typically 10% from the measured ones, and within 25% four times in five, though small ones can be far off."}, "notes": ["The gradients are for atoms at rest. Vzz is the tensor's principal value of largest size. A coupling is the size of eQVzz/h, for the isotope's tabulated quadrupole moment Q (Stone, IAEA, INDC(NDS)-0833, 2021). A site's number counts its element's sites in the structure's order."], "caution": "Some of these results are doubtful; see the notes after them.", "values": {"sites": {"Nb1": {"Vzz_1e21_V_per_m2": 3.76, "asymmetry": 0.07, "Vzz_axis": "along a", "isotope": "93Nb", "quadrupole_coupling_size_MHz": 29.1, "highest_NQR_line_MHz": 4.84}, "Nb2": {"Vzz_1e21_V_per_m2": -1.72, "asymmetry": 0.49, "Vzz_axis": "along a", "isotope": "93Nb", "quadrupole_coupling_size_MHz": 13.3, "highest_NQR_line_MHz": 2.17}, "Mo1": {"Vzz_1e21_V_per_m2": 6.22, "asymmetry": 0.22, "isotope": "95Mo", "quadrupole_coupling_size_MHz": 3.31, "highest_NQR_line_MHz": 0.984}, "Mo2": {"Vzz_1e21_V_per_m2": null}, "Mo3": {"Vzz_1e21_V_per_m2": 3.28, "asymmetry": 0.71, "isotope": "95Mo", "quadrupole_coupling_size_MHz": 1.75, "highest_NQR_line_MHz": 0.485}, "Zn": {"Vzz_1e21_V_per_m2": 0.79, "asymmetry": 0.22, "isotope": "67Zn", "quadrupole_coupling_size_MHz": 2.34, "highest_NQR_line_MHz": 0.697}}}, "structure": {"cell": {"a": 4.523, "b": 6.455, "c": 13.661}, "sites": [["Nb", "4g", 0, 0.2424, 0], ["Nb", "8l", 0, 0.2523, 0.332], ["Mo", "2b", 0, 0.5, 0.5], ["Mo", "4i", 0, 0, 0.1679], ["Mo", "4j", 0.5, 0, 0.3388], ["Zn", "2c", 0.5, 0.5, 0]], "relaxed_in": "r²SCAN", "starting_structure": "a calculated one from the Alexandria database"}, "ground_state": {"method": "r²SCAN", "program": "dft", "energy_above_hull_meV_per_atom": 43, "magnetic_order": "none"}, "notes_on_the_results": {"notes": ["In 10²¹ V/m², Vzz comes out as +0.47 (asymmetry 0.14) at Mo2. That isn't given as a value, since it changes much with the k-points.", "By Löwdin's projections, Nb1's d orbitals hold 4.36 electrons, and dxy + dx²−y² − (dxz + dyz)/2 − dz² is +0.07, with z along the axis of Vzz; Nb2's d orbitals hold 4.30 electrons, and dxy + dx²−y² − (dxz + dyz)/2 − dz² is −0.04, with z along the axis of Vzz. These counts move charge from anions to cations, so they compare only between sites with like neighbours, and to about 0.03 electron. A positive imbalance makes Vzz more positive, but uneven p orbitals, which aren't counted, often outweigh it.", "At Mo1, Mo3 and Zn, a coarser mesh of k-points may change the gradient by up to a quarter, or by 0.04 × 10²¹ V/m² where it is small."]}, "run_times": {"this_property": ["r²SCAN single point with electric field gradients, 2 runs (12 atoms): 9 s (480 k-points) and 17 s (960 k-points) on 16 vCPUs (AMD EPYC).", "r²SCAN single point (12 atoms, 480 k-points): 17 s on 16 vCPUs (AMD EPYC).", "Together these used 11 vCPU-minutes."]}}